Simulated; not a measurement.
{"formula": "Fe2Ru2Ir5", "space_group": "C2/m", "property": "Bader charges", "method": {"name": "r²SCAN, with Bader's analysis of the density", "program": "our DFT code", "known_error": "In our tests on over 100 crystals, our DFT code's and VASP's mean charges of an element differed by 0.01 e in the median, and by about 0.3 e at most, in perchlorates, where our DFT code's match a calculation with all the electrons."}, "notes": ["Sites are numbered by element in the order of the structure's list, and are given only where an element's atoms differ by 0.05 e or more.", "A Bader charge is not an oxidation state: in a salt it's usually smaller, and in an alloy it also counts how the atoms share the space.", "Our own script averages the atoms' charges, and gives any maximum of the density on a bond between two like atoms of a non-metal or metalloid to those atoms.", "Electrons between the atoms, as in an electride, count as an atom's unless the density has a maximum there.", "The values leave out spin–orbit coupling.", "The remaining notes are on the crystal's structure and ground state.", "r²SCAN puts the magnetic metals Cr, Fe and Co too low in energy beside many of their compounds, so one that has been made can seem unstable, most of all where that element is among its competing phases.", "r²SCAN can give a metal moments that are too large, or that the real one lacks, and can choose the wrong order."], "values": {"mean_charges_e": {"Fe": 0.7, "Ru": 0.14, "Ir": -0.34}, "charges_of_unlike_sites_e": {"Ir1": -0.28, "Ir2": -0.36, "Ir3": -0.34}, "mean_basin_volumes_Å3": {"Fe": 9.6, "Ru": 13.2, "Ir": 15.4}}, "structure": {"cell": {"a": 11.195, "b": 3.813, "c": 6.036, "beta": 107.83}, "sites": [["Fe", "4i", 0.2206, 0, 0.3293], ["Ru", "4i", 0.3316, 0, 0.0056], ["Ir", "2a", 0, 0, 0], ["Ir", "4i", 0.1155, 0, 0.6705], ["Ir", "4i", 0.441, 0, 0.6671]], "relaxed_in": "r²SCAN", "starting_structure": "a calculated one from the Alexandria database"}, "ground_state": {"method": "r²SCAN", "program": "our DFT code", "energy_above_hull_meV_per_atom": 85, "magnetic_order": "antiferromagnetic"}, "run_times": {"this_property": ["Our DFT code, r²SCAN single point with Bader charges (9 atoms, 784 k-points, spin-polarised): 79 s on 16 vCPUs (AMD EPYC)."]}}